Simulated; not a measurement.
{"material": "amorphous Ta₅₉Mg₃₀Hf₁₁ oxide", "family": "amorphous high-κ oxides", "design": {"base": "Ta", "second": "Hf", "second_percent": 11, "third": "Mg", "third_percent": 30, "fourth": null, "fourth_percent": 0, "nitrogen": 0}, "nominal_atomic_percent": {"Hf": 3.67, "Mg": 10.02, "O": 66.61, "Ta": 19.7}, "method": "One cell of this glass, which learned potentials quenched from the melt and DFT then relaxed. One cell's values scatter about the glass's. Springs kept the hot anions from pairing. So fast a quench leaves more disorder than a real glass has, and the composition may really crystallise or unmix. VASP then calculated the cells in r²SCAN+rVV10 at one k-point, without spin. A cell counts as relaxed if no force is over 0.15 eV/Å. A learned potential proposes how the ions follow a strain or a field, and directions in which it slides are pinned. That can leave one cell's modulus a fifth too high. The moduli are Voigt's averages, an upper bound. Neighbours are counted within 1.32 times the cation's usual distance to its three nearest anions, and their means are over the cations. The mean bond length averages each kind of bond's median. The formation energy is from the elements' crystals and molecules, whose runs had their own cutoff and k-meshes, with no correction. The electrons' responses are plain r²SCAN's. The spectrum is of independent electrons on a finer mesh, with the empty bands raised by HSE06's shift. Tauc's line is fitted where α is 30,000 to 200,000 per cm, and no gap is given where it ends well below the cells' lowest transitions. The index is at 633 nm, from ε∞ in a finite field, with that spectrum's dispersion.", "check_against_measurements": {"summary": "Against measurements on dense films and bulk glasses of oxides and oxynitrides, this method's mean error, and its root-mean-square error in a change, were: density 1% low and 5% (45 cases); Young's modulus 18% low and 21% (29 cases); index 1% high and 3% (34 cases); dielectric constant κ 3% low and 37% (76 cases); Tauc gap 13% low and 23% (31 cases, and 1 with no value). Over amorphous materials of all sorts, they were 1% high and 2% for 50 bond lengths, and 1% high and 13% for 53 coordination numbers. No formation energy or thermal conductivity was compared.", "properties": {"density": {"bar": "met", "least_change_taken_as_resolved": "12%"}, "Young's modulus": {"bar": "missed, with an error in a change of 21% (23% among films), against a bar of 11% and 64% for predicting no change", "least_change_taken_as_resolved": "26%"}, "refractive index": {"bar": "missed, with an error in a change of 4.1% among films, against a bar of 3.5% and 19% for predicting no change", "least_change_taken_as_resolved": "7%"}, "dielectric constant κ": {"bar": "missed, with an error in a change of 37% (45% among films), against a bar of 15% and 90% for predicting no change", "least_change_taken_as_resolved": "57%"}, "Tauc gap": {"bar": "missed, with an error in a change of 23%, against a bar of 9% and 39% for predicting no change", "least_change_taken_as_resolved": "26%"}, "mean bond length": {"bar": "missed, with an error in a change of 2.7% among films, against a bar of 2% and 22% for predicting no change", "least_change_taken_as_resolved": "4%"}, "mean coordination number": {"bar": "missed, with an error in a change of 13% (15% among films), against a bar of 10% and 69% for predicting no change", "least_change_taken_as_resolved": "17%"}}}, "atoms_in_the_cell": {"Hf": 3, "Mg": 10, "O": 66, "Ta": 20}, "density_g_per_cm3": 7.084, "youngs_modulus_gpa": 100.175, "mean_coordination": 5.576, "mean_bond_length_angstrom": 2.003, "formation_energy_ev_per_atom": -3.081, "static_dielectric_constant": 16.867, "refractive_index": 2.006, "tauc_gap_ev": 4.733, "bulk_modulus_gpa": 82.441, "shear_modulus_gpa": 38.604, "electronic_dielectric_constant": 3.88, "hse06_gap_between_levels_at_gamma_ev": 4.64, "failures": [], "structure_from_the_learned_potential": {"cubic_cell_side_angstrom": 10.876, "positions_angstrom": {"Hf": [[4.344, 7.077, 1.398], [7.973, 5.551, 6.994], [7.853, 8.42, 9.408]], "Mg": [[2.364, 6.834, 5.654], [0.095, 5.052, 4.727], [7.144, 8.851, 5.762], [5.711, 4.134, 2.384], [0.469, 2.06, 4.047], [10.779, 6.392, 7.641], [1.418, 6.663, 10.659], [4.138, 9.92, 10.728], [8.911, 1.094, 2.042], [3.912, 9.368, 4.379]], "O": [[8.198, 6.707, 10.644], [10.485, 1.921, 1.097], [0.628, 2.895, 6.058], [9.62, 5.734, 3.427], [7.403, 0.073, 2.747], [1.848, 8.69, 4.75], [6.778, 3.906, 6.442], [4.019, 0.343, 3.566], [1.597, 9.652, 1.876], [4.207, 4.328, 7.31], [8.997, 9.214, 5.236], [8.526, 7.195, 7.985], [3.286, 5.664, 9.706], [5.22, 9.013, 1.291], [2.406, 6.264, 1.606], [4.386, 10.514, 5.989], [3.258, 8.011, 10.688], [3.222, 4.948, 5.008], [7.177, 4.028, 3.583], [0.539, 9.663, 7.07], [0.279, 0.251, 4.655], [9.617, 4.779, 8.005], [7.76, 9.152, 0.589], [10.368, 7.006, 5.742], [10.559, 8.436, 3.409], [6.579, 3.54, 0.695], [1.614, 2.26, 10.641], [6.573, 9.508, 7.527], [9.309, 2.172, 3.693], [8.161, 8.008, 2.702], [9.187, 4.305, 5.653], [0.846, 10.545, 10.031], [3.256, 3.571, 1.373], [5.775, 7.631, 9.242], [8.991, 4.153, 10.844], [0.918, 4.698, 10.55], [0.256, 7.439, 1.245], [5.871, 5.955, 0.683], [9.087, 9.83, 8.519], [3.49, 8.082, 2.974], [1.718, 1.399, 2.539], [3.056, 2.242, 5.727], [1.507, 6.295, 3.877], [5.284, 1.366, 1.307], [1.221, 3.788, 3.532], [7.542, 6.817, 5.431], [3.602, 7.259, 7.125], [3.049, 0.426, 0.661], [4.362, 2.84, 3.545], [8.016, 1.116, 0.303], [1.267, 5.392, 6.581], [10.125, 10.377, 1.524], [8.768, 1.92, 6.514], [6.717, 5.085, 8.709], [2.078, 3.448, 8.38], [6.468, 1.655, 4.892], [7.06, 2.537, 9.022], [10.314, 2.345, 8.944], [5.181, 1.623, 7.222], [0.832, 7.588, 8.886], [5.528, 0.273, 9.651], [3.811, 9.471, 8.658], [4.529, 3.087, 9.672], [9.826, 8.481, 10.328], [4.527, 5.589, 2.826], [5.956, 8.982, 4.153]], "Ta": [[1.073, 0.435, 0.957], [2.717, 4.875, 3.127], [5.109, 10.553, 7.838], [10.578, 3.211, 10.589], [10.866, 9.361, 8.872], [7.968, 2.918, 4.748], [9.561, 8.616, 1.328], [3.606, 1.695, 2.093], [6.711, 9.34, 2.438], [10.016, 3.034, 7.179], [1.563, 7.939, 2.721], [5.719, 3.354, 7.927], [7.276, 5.142, 10.561], [4.62, 1.431, 5.043], [9.096, 7.185, 4.323], [6.466, 1.787, 10.692], [3.979, 7.378, 8.912], [2.508, 3.904, 6.54], [2.784, 3.736, 10.113], [0.036, 9.485, 5.243]]}}, "structure_relaxed_by_dft": {"cubic_cell_side_angstrom": 10.853, "positions_angstrom": {"Hf": [[4.332, 7.064, 1.392], [7.947, 5.539, 7.001], [7.834, 8.435, 9.376]], "Mg": [[2.318, 6.823, 5.647], [0.083, 5.042, 4.702], [7.108, 8.856, 5.739], [5.701, 4.136, 2.371], [0.471, 2.052, 4.028], [10.723, 6.389, 7.638], [1.416, 6.649, 10.626], [4.111, 9.896, 10.696], [8.907, 1.08, 2.049], [3.909, 9.338, 4.367]], "O": [[8.199, 6.717, 10.677], [10.465, 1.916, 1.122], [0.636, 2.866, 6.031], [9.58, 5.713, 3.418], [7.391, 0.094, 2.749], [1.828, 8.674, 4.716], [6.776, 3.89, 6.43], [4.018, 0.324, 3.557], [1.615, 9.628, 1.845], [4.198, 4.328, 7.293], [8.95, 9.202, 5.203], [8.547, 7.169, 8.003], [3.282, 5.65, 9.708], [5.183, 9.003, 1.283], [2.395, 6.256, 1.592], [4.416, 10.468, 5.968], [3.236, 7.995, 10.664], [3.205, 4.931, 5.007], [7.152, 4.031, 3.584], [0.537, 9.659, 7.035], [0.251, 0.248, 4.599], [9.579, 4.76, 8.014], [7.726, 9.145, 0.577], [10.361, 7.037, 5.723], [10.521, 8.412, 3.377], [6.576, 3.534, 0.695], [1.59, 2.256, 10.628], [6.574, 9.471, 7.529], [9.298, 2.181, 3.681], [8.128, 7.998, 2.694], [9.184, 4.309, 5.658], [0.853, 10.541, 9.995], [3.266, 3.546, 1.363], [5.752, 7.616, 9.228], [8.98, 4.164, 0.008], [0.93, 4.693, 10.526], [0.251, 7.407, 1.229], [5.872, 5.946, 0.713], [9.063, 9.836, 8.491], [3.492, 8.037, 2.985], [1.725, 1.386, 2.538], [3.059, 2.222, 5.735], [1.489, 6.282, 3.869], [5.3, 1.333, 1.3], [1.214, 3.771, 3.517], [7.522, 6.814, 5.452], [3.58, 7.236, 7.088], [3.045, 0.443, 0.636], [4.376, 2.822, 3.547], [8.042, 1.104, 0.295], [1.222, 5.366, 6.568], [10.113, 10.34, 1.506], [8.751, 1.911, 6.5], [6.687, 5.085, 8.705], [2.084, 3.428, 8.372], [6.475, 1.645, 4.876], [7.069, 2.534, 8.998], [10.287, 2.329, 8.942], [5.188, 1.616, 7.205], [0.855, 7.578, 8.856], [5.539, 0.258, 9.641], [3.786, 9.451, 8.636], [4.536, 3.082, 9.656], [9.805, 8.471, 10.285], [4.501, 5.568, 2.823], [5.941, 8.951, 4.124]], "Ta": [[1.065, 0.452, 0.945], [2.698, 4.879, 3.126], [5.104, 10.53, 7.825], [10.559, 3.206, 10.581], [10.849, 9.353, 8.841], [7.954, 2.92, 4.747], [9.532, 8.573, 1.312], [3.622, 1.66, 2.101], [6.691, 9.343, 2.412], [10.002, 3.02, 7.172], [1.56, 7.932, 2.697], [5.702, 3.362, 7.924], [7.28, 5.144, 10.558], [4.625, 1.425, 5.045], [9.058, 7.174, 4.315], [6.481, 1.771, 10.665], [3.952, 7.374, 8.88], [2.483, 3.887, 6.535], [2.792, 3.735, 10.123], [0.013, 9.464, 5.215]]}}, "run_times": ["melt and quench on the learned potential PET-MAD-S 1.6 (with VASP's single points, to correct its pressure), 6 runs (99 to 102 atoms): 6,328 to 6,879 s each on 4 vCPUs (AMD EPYC).", "r²SCAN+rVV10 relaxation in VASP, 6 runs (99 to 102 atoms): 369 to 1,044 s each on 16 vCPUs (AMD EPYC, Intel Xeon).", "r²SCAN response to a field in VASP, 4 runs (99 to 102 atoms): 962 to 2,348 s each on 16 vCPUs (AMD EPYC, Intel Xeon).", "r²SCAN+rVV10 force constants in VASP, 4 runs (99 to 102 atoms): 459 to 728 s each on 16 vCPUs (AMD EPYC, Intel Xeon).", "r²SCAN+rVV10 elastic constants in VASP, 6 runs (99 to 102 atoms): 876 to 1,865 s each on 16 vCPUs (AMD EPYC, Intel Xeon).", "HSE06 levels in VASP, 4 runs (99 to 102 atoms): 132 to 321 s each on 16 vCPUs (AMD EPYC, Intel Xeon).", "r²SCAN optical spectrum in VASP, 4 runs (99 to 102 atoms): 277 to 800 s each on 16 vCPUs (AMD EPYC, Intel Xeon)."]}